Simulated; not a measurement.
{"what": "the N 1s, Hf 4f, Ti 2p and O 1s XPS lines at a defect", "defect": "N in place of O", "place": "2.1 Å from the electrode's outer plane at interface 1", "stack": "monoclinic HfO₂(010) between TiN(001) electrodes", "series": ["XPS lines: N in place of O, in a stack of monoclinic HfO₂(010) between TiN(001) electrodes, by its depth", "XPS lines: Impurities in place of O at interface 1, in a stack of monoclinic HfO₂(010) between TiN(001) electrodes, by the element", "XPS lines: N in place of O at the interface, for monoclinic HfO₂ between electrodes, by the electrode"], "model": "The clean cell has 288 atoms and an area of 107 Å², with sides of 10.6 and 10.7 Å. It repeats the electrode and the oxide with no vacuum, so it's a shorted capacitor with two interfaces, whose outer planes of metal are 21.5 Å apart. The electrode is 5 atomic planes of rock-salt TiN(001). It's strained by +2.5% and −3.0% in the plane, to fit the oxide, which has r²SCAN's lattice. The oxide has its exact formula, with no further oxygen for the electrode. From interface 1 to 2, its planes of 8 cations have 12, 12, 16, 16, 16, 16, 13 and 11 O atoms before, between and after them. The electrode has drawn O outwards, so that the oxide's outer layers are rebuilt and have O vacancies of their own. The learned potential PET-MAD annealed its faces from 2200 K, with springs that kept the electrode whole and the layers from mixing. r²SCAN took the lowest of 3 such stacks, tried 14 local disturbances on it (none of the last round lowered it by over 0.06 eV), and relaxed its atoms and period. It is one model, and a real interface has many structures. ", "method": "XPS binding energies by ΔSCF in VASP 6.6.1, with plane waves to 420 eV and PAW potentials, in the meta-GGA r²SCAN, the meta-GGA LAK and the GGA PBEsol, each self-consistent. A binding energy is the total energy with one core electron taken from one atom, less the ground state's, with the atoms held. The valence electrons relax about the hole. The hole is spherical and has no spin, and the other core electrons are frozen, so there are no multiplets, spin–orbit splittings, satellites or widths. The structures were relaxed beforehand in our DFT code's r²SCAN. The runs have the one k-point (¼, ¼, 0), 0.2 eV of Gaussian smearing and no spin. The electron goes to the Fermi level, so the cell stays neutral. The hole's periodic images are removed by this study's own model of a Gaussian charge between grounded plates, with the oxide's calculated optical permittivity. The metal's electrons screen the hole, partly on its own atom, whose gain is counted in the bands within about 1 eV of the Fermi level. Holes are made only in the metal and within about 5.5 Å of it, since in so small a cell a further one and its images can pull the oxide's conduction band down to the Fermi level. The defect has the lowest form that a search found near its site, from starts that were built by rule or proposed by learned potentials. It's named as it was built, and its bonds show what it became. Only a few of the added and near atoms have a hole. Most near ones were picked for a bond to an added atom or for the largest change of their potential in our DFT code, so they aren't typical. The Fermi level sets its charge. Its own images are removed by that model too, with the static permittivity and a charge that is fitted to the far atoms' levels. The PAW files are Hf_sv_GW, N, O and Ti_sv. Where mixing didn't settle, a run went on by direct minimisation, and any error from FEXCP is that first try's.", "known_errors": "Against measurements, this study's HSE06 values (r²SCAN's at metals) were off on average by 0.32 eV (28.4%) in 55 shifts of atoms at interfaces or defects (with the right sign in 50 of the 51 of 0.3 eV or more), 0.33 eV (12.1%) in 16 shifts between layers (with the right sign in 16 of the 16 of 0.3 eV or more) and 0.42 eV (42% of a typical shift of 1 eV) in 38 lines counted from another element's or from a metal's Fermi level. Our marks are 25% with nine right signs in ten for each of the first two groups, and 0.5 eV for the third. By those, the first misses. Without GeO₂'s values, whose miss led us to change Ge's PAW file, the first group was 0.29 eV (26.6%) off, and the first misses. 49 more measured values have no calculated one. A measured peak's assignment to a bonding is itself often inferred, and some were measured on another shell, as Ga's and Ge's 3d. Of the shifts in the first two groups, O's 12 were 0.50 eV (32.1%) off. As a test of the frozen core, HSE06's shifts between gas molecules were set against all-electron ΔSCF in PySCF: N 1s was, on average over 5 shifts, 0.07 eV (2%) off; Hf 4f was, on average over 3 shifts, 0.29 eV (21%) too large; Ti 2p was, in one shift, 0.29 eV (7%) too large; O 1s was, on average over 15 shifts, 0.02 eV (1%) off. The oxide's binding energies include this model's interface dipole, and are probably too high: against 18 measurements, such stacks' barriers for electrons in our DFT code's HSE06 were 0.8 eV off on average (25%) with oxidised interfaces and 1.3 eV (42%) with stoichiometric ones, mostly too low. In r²SCAN, in two stacks on Ru, a 4 × 4 mesh of k-points lowered the metal's line by 0.12 to 0.13 eV, which can be most of a metal atom's shift, and six of the oxide's by up to 0.06 eV (6% of a shift of 1 eV). In four stacks, twice the area moved eight of the oxide's lines by −0.07 to +0.12 eV. It raised most those whose hole draws part of an electron into the oxide, as happens where the barrier is low. ", "notes": ["With the defect, Hf134 lies 1.4 Å from its own site in the clean stack; 23 bonds beyond the defect's own atoms have formed or broken, so the changes include a rearrangement of the stack.", "The electrode has drawn O outwards, so that the oxide's outer layers are rebuilt and have O vacancies of their own. ", "No value is given where the hole and its periodic images pull an empty level of the oxide down to the Fermi level, and so draw electrons from the metal, which sudden photoemission need not do. That is so in r²SCAN, LAK and PBEsol for Hf254 in the clean stack, Hf156 in the clean stack and Hf253 in the clean stack.", "A hole within 3.5 Å of the metal can take much of an electron from it. Its value is then that of this well-screened state, which lies up to about 1 eV under the poorly screened one, may hold only part of the line's intensity, and doesn't count in a mean line. That is so in r²SCAN, LAK and PBEsol for Hf134 in the clean stack and Hf134 with the defect."], "conventions": "A shift is positive where the binding energy is higher, and counts from a layer's mean line in the clean stack: N 1s and Ti 2p from that of the electrode and Hf 4f and O 1s from that of the monoclinic HfO₂(010). A mean line is that of the layer's regular inner atoms, with their mean initial state and the mean screening of up to three of them. In the oxide they are those 3 to 5.5 Å from the metal, which screens them more than it would a thick film, and so unevenly that this zero is uncertain by a few tenths of an eV. A shift's initial-state part is that of the core's Kohn–Sham level in the ground state, and its final-state part is the rest, which comes from how the hole is screened. Each binding energy is calculated as a difference from the same line in a gas, and put on an absolute scale by the measured N 1s at 405.56 eV in NH₃ (as given in Huang, J. Chem. Theory Comput., 20, 7990, 2024), Ti 2p₃/₂ at 465.4 eV in TiCl₄ (as given in Kahk, Faraday Discuss., 236, 364, 2022) and O 1s at 539.9 eV in H₂O (as given in Huang, J. Chem. Theory Comput., 20, 7990, 2024). A shift uses no measured value. Bader charges are our DFT code's, in r²SCAN, without the hole. Atoms keep their numbers in the clean stack. A depth counts from the plane that divides two layers, which an interface's own atoms can lie on either side of. Added atoms follow the last. A change is an atom's binding energy with the defect, less its own in the clean stack. Places in Å count from the defect's centre, with z across the layers.", "mean_lines_of_the_clean_stack": [{"line": "Ti 2p", "layer": "electrode", "inner_atoms": 12, "of_which_a_hole_counts_in_the_mean": 1, "shift_eV": "the zero", "Ti 2p₃/₂ binding energy from the Fermi level, eV": {"r²SCAN": 455.09, "LAK": 454.97, "PBEsol": 455.52}, "standard_deviation_of_their_initial_state_shifts_in_PBEsol_eV": 0.02}, {"line": "N 1s", "layer": "electrode", "inner_atoms": 12, "of_which_a_hole_counts_in_the_mean": 1, "shift_eV": "the zero", "N 1s binding energy from the Fermi level, eV": {"r²SCAN": 397.03, "LAK": 396.97, "PBEsol": 397.26}, "standard_deviation_of_their_initial_state_shifts_in_PBEsol_eV": 0.03}, {"line": "Hf 4f", "layer": "monoclinic HfO₂(010)", "inner_atoms": 9, "of_which_a_hole_counts_in_the_mean": 0, "shift_eV": "the zero", "standard_deviation_of_their_initial_state_shifts_in_PBEsol_eV": 0.33}, {"line": "O 1s", "layer": "monoclinic HfO₂(010)", "inner_atoms": 25, "of_which_a_hole_counts_in_the_mean": 3, "shift_eV": "the zero", "O 1s binding energy from the Fermi level, eV": {"r²SCAN": 531.34, "LAK": 531.37, "PBEsol": 531.31}, "standard_deviation_of_their_initial_state_shifts_in_PBEsol_eV": 0.31, "part of the line that is screening by the other layers, in the continuum model, eV": -0.27}], "the_same_atoms_in_the_clean_stack": [{"atom": "Hf134", "place": "2.4 Å into the monoclinic HfO₂(010) from the electrode's outer plane at interface 1", "bonds_angstrom": {"O126": 1.966, "O138": 2.002, "O127": 2.066, "O146": 2.147, "O121": 2.207, "N106": 2.317}, "bader_charge": 2.65, "Hf 4f binding energy from the Fermi level, less that of gaseous HfF₄ from the vacuum, eV": {"r²SCAN": -8.48, "LAK": -8.31, "PBEsol": -8.54}, "its_gain_of_electrons_with_the_hole_in_r²SCAN": 0.48}, {"atom": "Ti105", "place": "in the electrode's outer plane at interface 1", "bonds_angstrom": {"N75": 2.063, "N101": 2.081, "O126": 2.1, "N106": 2.114, "N98": 2.137, "N102": 2.137}, "bader_charge": 1.89, "Ti 2p shift, eV": {"r²SCAN": 0.1, "LAK": 0.11, "PBEsol": 0.08}, "parts_of_PBEsol's_shift_eV": {"initial_state": 0.09, "final_state": -0.01}, "Ti 2p₃/₂ binding energy from the Fermi level, eV": {"r²SCAN": 455.19, "LAK": 455.07, "PBEsol": 455.6}}, {"atom": "O138", "place": "4.4 Å into the monoclinic HfO₂(010) from the electrode's outer plane at interface 1", "bonds_angstrom": {"Hf158": 1.969, "Hf134": 2.002}, "bond_angles_degrees": [139], "bader_charge": -1.32, "O 1s shift, eV": {"r²SCAN": -0.22, "LAK": -0.16, "PBEsol": -0.27}, "parts_of_PBEsol's_shift_eV": {"initial_state": -0.15, "final_state": -0.12}, "O 1s binding energy from the Fermi level, eV": {"r²SCAN": 531.12, "LAK": 531.21, "PBEsol": 531.04}, "its_gain_of_electrons_with_the_hole_in_r²SCAN": 0.0}], "with_the_defect": [{"place": "2.1 Å into the monoclinic HfO₂(010) from the electrode's outer plane at interface 1", "new_bonds_angstrom": {"Ti105–N289": 1.9, "N108–Hf129": 2.24, "O124–Hf129": 2.24, "Hf129–O139": 2.17, "Hf131–O149": 2.12, "Hf133–O137": 2.08, "Hf134–O150": 1.92, "Hf134–N289": 1.94, "Hf136–N289": 2.14, "O137–Hf157": 2.06, "O138–Hf153": 2.08, "O140–Hf158": 2.17, "Hf153–O174": 2.38, "Hf154–O173": 2.35}, "broken_bonds_angstrom": {"N101–Hf129": 3.7, "N106–Hf134": 3.46, "O121–Hf134": 3.6, "O122–Hf129": 4.8, "Hf129–O137": 3.91, "Hf129–O141": 3.89, "Hf134–O146": 3.63, "Hf135–O150": 3.78, "O149–Hf157": 3.59, "O150–Hf160": 3.48, "Hf153–O169": 3.24, "Hf154–O170": 3.37}, "atoms_with_a_hole": [{"atom": "N289", "which": "added", "place": "2.1 Å into the monoclinic HfO₂(010) from the electrode's outer plane at interface 1", "bonds_angstrom": {"Ti105": 1.896, "Hf134": 1.945, "Hf136": 2.14}, "bond_angles_degrees": [114, 114, 125], "bader_charge": -1.57, "N 1s shift, eV": {"r²SCAN": -1.22, "LAK": -1.21, "PBEsol": -1.25}, "parts_of_PBEsol's_shift_eV": {"initial_state": -1.58, "final_state": 0.33}, "N 1s binding energy from the Fermi level, eV": {"r²SCAN": 395.82, "LAK": 395.76, "PBEsol": 396.01}, "its_gain_of_electrons_with_the_hole_in_r²SCAN": 0.0}, {"atom": "Hf134", "which": "bonded to the added N", "place": "3.0 Å into the monoclinic HfO₂(010) from the electrode's outer plane at interface 1", "bonds_angstrom": {"O150": 1.922, "N289": 1.945, "O127": 2.03, "O138": 2.036}, "bader_charge": 2.52, "Hf 4f binding energy from the Fermi level, less that of gaseous HfF₄ from the vacuum, eV": {"r²SCAN": -8.91, "LAK": -8.77, "PBEsol": -8.91}, "its_gain_of_electrons_with_the_hole_in_r²SCAN": 0.37, "change_eV": {"r²SCAN": -0.43, "LAK": -0.46, "PBEsol": -0.37}, "parts_of_PBEsol's_change_eV": {"initial_state": -0.46, "final_state": 0.09}}, {"atom": "Ti105", "which": "bonded to the added N", "place": "in the electrode's outer plane at interface 1", "bonds_angstrom": {"N289": 1.896, "N101": 2.093, "N106": 2.116, "N98": 2.125, "N102": 2.129, "N75": 2.329}, "bader_charge": 1.97, "Ti 2p shift, eV": {"r²SCAN": 0.53, "LAK": 0.57, "PBEsol": 0.42}, "parts_of_PBEsol's_shift_eV": {"initial_state": 0.19, "final_state": 0.23}, "Ti 2p₃/₂ binding energy from the Fermi level, eV": {"r²SCAN": 455.62, "LAK": 455.54, "PBEsol": 455.94}, "change_eV": {"r²SCAN": 0.43, "LAK": 0.47, "PBEsol": 0.34}, "parts_of_PBEsol's_change_eV": {"initial_state": 0.09, "final_state": 0.25}}, {"atom": "O138", "which": "3.1 Å from the defect's centre", "place": "4.4 Å into the monoclinic HfO₂(010) from the electrode's outer plane at interface 1", "bonds_angstrom": {"Hf134": 2.036, "Hf153": 2.08, "Hf158": 2.157}, "bond_angles_degrees": [112, 113, 121], "bader_charge": -1.36, "O 1s shift, eV": {"r²SCAN": 0.76, "LAK": 0.82, "PBEsol": 0.7}, "parts_of_PBEsol's_shift_eV": {"initial_state": 0.69, "final_state": 0.01}, "O 1s binding energy from the Fermi level, eV": {"r²SCAN": 532.1, "LAK": 532.18, "PBEsol": 532.01}, "its_gain_of_electrons_with_the_hole_in_r²SCAN": 0.0, "change_eV": {"r²SCAN": 0.98, "LAK": 0.97, "PBEsol": 0.97}, "parts_of_PBEsol's_change_eV": {"initial_state": 0.84, "final_state": 0.13}}], "near_atoms_angstrom": {"N289": [0.0, 0.0, 0.0], "Ti105": [0.09, 0.21, -1.88], "Hf134": [-0.67, 1.56, 0.94], "Hf136": [-0.31, -2.02, 0.63], "O146": [-2.23, -1.54, -0.1], "O141": [0.63, -1.21, 2.36], "N102": [-0.24, -1.88, -2.08], "O123": [1.69, -2.36, -0.02], "N106": [-1.97, 0.66, -2.14], "N101": [2.13, -0.19, -2.12], "O138": [-1.89, 0.71, 2.33], "N98": [0.39, 2.31, -2.07], "O150": [0.56, 2.29, 2.23], "O122": [2.57, 2.07, -0.02], "Ti118": [-2.21, -1.47, -2.17], "O127": [-1.72, 2.98, -0.07], "Ti113": [1.75, -2.28, -2.13]}, "PBEsol's initial-state changes of the near atoms' lines, with no hole, eV": {"Ti105 2p": 0.09, "Hf134 4f": -0.46, "Hf136 4f": -0.22, "O146 1s": -0.75, "O141 1s": -0.34, "N102 1s": 0.0, "O123 1s": 0.38, "N106 1s": -0.38, "N101 1s": -0.26, "O138 1s": 0.84, "N98 1s": 0.04, "O150 1s": -0.11, "O122 1s": -0.66, "Ti118 2p": -0.08, "O127 1s": 0.18, "Ti113 2p": -0.39}}], "agreement_of_the_functionals_on_the_changes": {"margin": 0.1, "all methods": {"on_each_atom's_sign": {"agree": 3, "disagree": 0}, "on_each_pair's_order": {"agree": 3, "disagree": 0}}, "LAK against r²SCAN": {"on_each_atom's_sign": {"agree": 3, "disagree": 0}, "on_each_pair's_order": {"agree": 3, "disagree": 0}, "mean_difference": 0.0, "mean_absolute_difference_as_percent_of_the_mean_size": 4.3, "mean_absolute_difference_in_changes_between_atoms_as_percent_of_their_mean_size": 5.0}, "PBEsol against r²SCAN": {"on_each_atom's_sign": {"agree": 3, "disagree": 0}, "on_each_pair's_order": {"agree": 3, "disagree": 0}, "mean_difference": -0.0133, "mean_absolute_difference_as_percent_of_the_mean_size": 8.7, "mean_absolute_difference_in_changes_between_atoms_as_percent_of_their_mean_size": 10.6}}, "median minutes for one hole on 32 CPUs, with each functional starting from the last one's orbitals": {"PBEsol": 17.4, "r²SCAN": 15.2, "LAK": 22.6}, "run_times": ["single points of the ground state in VASP, in PBEsol, then r²SCAN, then LAK, 2 runs (288 atoms): 2,846 to 6,211 s each on 32 vCPUs (AMD EPYC, Intel Xeon).", "single points with a core hole in VASP, in PBEsol, then r²SCAN, then LAK, 15 runs (288 atoms): 1,702 to 11,278 s each on 32 vCPUs (AMD EPYC, Intel Xeon)."]}